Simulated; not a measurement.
{"formula": "Rb6I5", "space_group": "C2/m", "property": "phonon spectrum", "method": {"name": "harmonic phonons by finite displacements in r²SCAN+rVV10", "program": "The DFT code for the forces and phonopy 4.13 for the interpolation, with our own scripts for the force constants and sums", "known_error": "In our tests of r²SCAN on magnetic insulators, mostly with a U, the highest optical frequency at Γ, without any longitudinal shift, was typically 1% from the measured one and at worst 35% (17 crystals), and the entropy, which lacks the spins' part, up to 22% too low (4)."}, "notes": ["The force constants are from frozen waves at 6 distinct wavevectors, on a superlattice that is at least 17 Å across. The softest waves were calculated again with more k-points.", "The band gap in r²SCAN+rVV10 is too small for Born charges, so the LO–TO splitting is left out near Γ, and the top of each band of modes may be too low. So may the highest frequency, and any gap between the bands may be too wide or not be real.", "The sums over the modes are given whether or not the crystal survives to each temperature, and leave out anharmonicity, thermal expansion and the spins' part.", "An instability between the calculated wavevectors could be missed, as could a weak one to a uniform strain.", "The Debye temperature is that of a Debye spectrum with the same mean frequency, and can lie far from the usual one, which rests on the sound waves.", "The dispersion's lines are in the reciprocal axes of the conventional cell, and run from Γ up to the wave that doubles the primitive cell. A point with * is interpolated, which is least sure for the lowest branches, and can make a real mode imaginary. Without the LO–TO splitting, its longitudinal modes may be too low at ζ = 0, and any interpolated point is less sure.", "Wavevectors q are in the reciprocal axes of the conventional cell. After ≡ comes the shortest equivalent one.", "The values leave out spin–orbit coupling.", "The remaining notes are on the crystal's structure and ground state.", "r²SCAN+rVV10 can choose the wrong magnetic order, or give one to a crystal that really has none."], "caution": "Some of these results are doubtful; see the notes after them.", "structure": {"cell": {"a": 8.93, "b": 15.453, "c": 8.928, "beta": 109.55}, "sites": [["Rb", "4i", 0.2552, 0, 0.7495], ["Rb", "8j", 0.2452, 0.3364, 0.7457], ["I", "2a", 0, 0, 0], ["I", "4g", 0, 0.33, 0], ["I", "4h", 0, 0.1659, 0.5]], "relaxed_in": "r²SCAN+rVV10", "starting_structure": "a calculated one from the Alexandria database"}, "values": {"has_imaginary_modes": false, "highest_frequency_cm-1": 94, "optical_frequencies_at_gamma_cm-1": [32, 34, 35, 36, 40, 42, 42, 50, 50, 53, 55, 57, 57, 60, 65, 65, 65, 68, 71, 72, 73, 76, 81, 81, 83, 84, 84, 84, 86, 87], "frequencies_at_zone_boundary_cm-1": {"q = (1, 0, 0) ≡ (0, 1, 0)": [19, 20, 24, 24, 29, 34, 38, 40, 41, 41, 43, 47, 51, 51, 57, 57, 60, 64, 65, 65, 68, 70, 73, 75, 76, 81, 84, 85, 85, 86, 86, 88, 91], "q = (1/2, 1/2, 0)": [20, 24, 24, 30, 33, 35, 37, 39, 41, 43, 45, 46, 50, 50, 53, 54, 60, 64, 64, 65, 71, 75, 77, 77, 78, 81, 82, 82, 83, 84, 86, 87, 90], "q = (1/2, 1/2, 1/2)": [22, 24, 24, 26, 26, 29, 29, 33, 40, 41, 50, 50, 51, 55, 59, 60, 60, 61, 66, 67, 68, 71, 72, 76, 77, 80, 82, 85, 85, 85, 86, 87, 89], "q = (1, 0, 1/2) ≡ (0, 1, 1/2)": [22, 22, 27, 27, 27, 32, 38, 38, 39, 41, 42, 46, 48, 55, 59, 59, 63, 63, 64, 68, 70, 74, 75, 76, 79, 80, 82, 82, 83, 84, 84, 87, 87], "q = (0, 0, 1/2)": [22, 25, 33, 33, 34, 36, 36, 38, 38, 39, 42, 43, 45, 54, 54, 55, 62, 62, 63, 65, 69, 74, 75, 76, 77, 81, 81, 82, 83, 85, 86, 91, 94]}, "dispersion_cm-1": {"(ζ, 0, 0)": {"ζ = 0": [0, 0, 0, 32, 34, 35, 36, 40, 42, 42, 50, 51, 53, 55, 57, 57, 59, 65, 65, 65, 68, 71, 72, 73, 76, 81, 81, 83, 84, 84, 85, 86, 87], "ζ = 1/2*": [23, 23, 26, 28, 33, 35, 36, 38, 38, 41, 44, 45, 46, 55, 57, 57, 62, 63, 64, 65, 71, 74, 75, 76, 79, 80, 82, 82, 83, 84, 86, 87, 91], "ζ = 1": [19, 20, 24, 24, 29, 34, 38, 40, 41, 41, 43, 47, 51, 51, 57, 57, 60, 64, 65, 65, 68, 70, 73, 75, 76, 81, 84, 85, 85, 86, 86, 88, 91]}, "(0, ζ, 0)": {"ζ = 0": [0, 0, 0, 32, 34, 35, 36, 40, 42, 42, 50, 51, 53, 55, 57, 57, 59, 65, 65, 65, 68, 71, 72, 73, 76, 81, 81, 83, 84, 84, 85, 86, 87], "ζ = 1/2*": [10, 17, 22, 28, 31, 33, 34, 36, 38, 43, 44, 51, 55, 56, 57, 58, 61, 61, 64, 68, 68, 71, 72, 74, 77, 80, 84, 84, 85, 85, 86, 86, 87], "ζ = 1": [19, 20, 24, 24, 29, 34, 38, 40, 41, 41, 43, 47, 51, 51, 57, 57, 60, 64, 65, 65, 68, 70, 73, 75, 76, 81, 84, 85, 85, 86, 86, 88, 91]}, "(0, 0, ζ)": {"ζ = 0": [0, 0, 0, 32, 34, 35, 36, 40, 42, 42, 50, 51, 53, 55, 57, 57, 59, 65, 65, 65, 68, 71, 72, 73, 76, 81, 81, 83, 84, 84, 85, 86, 87], "ζ = 1/4*": [14, 15, 20, 32, 34, 35, 36, 37, 42, 44, 45, 49, 49, 54, 55, 56, 62, 62, 64, 66, 68, 72, 74, 75, 77, 80, 82, 82, 84, 84, 86, 87, 91], "ζ = 1/2": [22, 25, 33, 33, 34, 36, 36, 38, 38, 39, 42, 43, 45, 54, 54, 55, 62, 62, 63, 65, 69, 74, 75, 76, 77, 81, 81, 82, 83, 85, 86, 91, 94]}}, "density_of_states": {"bin_width_cm-1": 5, "percent_of_modes": [0, 0, 1, 2, 5, 6, 6, 6, 6, 5, 7, 5, 9, 6, 6, 8, 12, 10, 1]}, "mean_frequency_cm-1": 58, "mean_frequency_by_element_cm-1": {"Rb": 62, "I": 53}, "debye_temperature_of_the_mean_frequency_K": 112, "widest_gap_cm-1": 0, "zero_point_energy_meV_per_atom": 10.8, "vibrational_free_energy_meV_per_atom": {"50 K": 7, "100 K": -6, "200 K": -49, "298 K": -105, "600 K": -319, "1000 K": -664}, "vibrational_entropy_J_per_K_mol_atoms": {"50 K": 17.3, "100 K": 32.4, "200 K": 49.1, "298 K": 59.0, "600 K": 76.3, "1000 K": 89.1}, "isochoric_heat_capacity_J_per_K_mol_atoms": {"50 K": 19.5, "100 K": 23.4, "200 K": 24.5, "298 K": 24.8, "600 K": 24.9, "1000 K": 24.9}, "isochoric_specific_heat_at_298_K_J_per_g_K": 0.237, "mean_on_site_force_constant_N_per_m": {"Rb": 22, "I": 24}, "rms_displacement_along_one_axis_at_298_K_Å": {"Rb": 0.217, "I": 0.208}, "rms_displacement_along_one_axis_at_0_K_Å": {"Rb": 0.062, "I": 0.056}, "rms_displacement_by_axis_at_298_K_Å": {"Rb": {"a": 0.214, "b": 0.214, "c": 0.22}, "I": {"a": 0.205, "b": 0.205, "c": 0.211}}}, "ground_state": {"method": "r²SCAN+rVV10", "program": "dft", "energy_above_hull_meV_per_atom": 31, "magnetic_order": "ferromagnetic", "kind_of_order_is_decided_in_this_method": false}, "notes_on_the_results": {"notes": ["With so small a gap the electrons are smeared by 0.15 eV, as a metal's are, which can put some of them across it.", "The zone's boundary is listed only where a wave doubles the cell. The softest mode there has 62% of its kinetic energy on I and 38% on Rb.", "The spectrum has no gap wider than 6 cm⁻¹.", "The forces are those of its calculated ferromagnetic order at 0 K.", "The remaining notes are on the crystal's structure and ground state.", "The magnetic order is undecided, since a rougher run with opposed spins, which are slight within the atomic spheres, ended near or below parallel spins and wasn't followed up.", "In r²SCAN+rVV10, a gap as narrow as this crystal's is often half the real one, or less."]}, "run_times": {"this_property": ["r²SCAN+rVV10 single point, 120 runs (spin-polarised): from 23 s (11 atoms, 128 k-points) to 11 min (22 atoms, 128 k-points) on 16 vCPUs, summing to 4.6 h.", "phonopy, phonon spectrum and thermal properties from given force constants (11 atoms): 2 s on 4 vCPUs (AMD EPYC).", "phonopy, phonon density of states from given force constants (11 atoms): 2 s on 4 vCPUs (AMD EPYC).", "phonopy, phonon dispersion from given force constants (11 atoms): 2 s on 4 vCPUs (AMD EPYC).", "Together these used 73 vCPU-hours."]}}